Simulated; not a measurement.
{"formula": "HgNO2", "space_group": "P2_1/c", "property": "orbital make-up of the electronic states", "method": {"name": "r²SCAN+rVV10, with Löwdin's projections of the states", "program": "our DFT code", "known_error": "In our tests on 61 crystals, our DFT code and VASP agreed within 0.05 eV on a centre and 1 point on a share nine times in ten, but another choice of orbitals often changes a share by 10 to 60% of itself, and typically moves a centre by 0.1 eV, or by 0.3 for an early metal's d and 0.7 for a metal's p."}, "notes": ["Our DFT code projects the states on free atoms' orbitals, made orthogonal by Löwdin's method, and our own script averages over energy, so counts and shares are approximate.", "A shell's centre is the mean energy of the middle 80% of its filled states, over all its element's atoms, and its marks are the means around their 10% and 90% points. Its count includes its share of the bonds, so a formally empty shell has one too.", "What a shell has below the lowest energy that is counted, as in the 2s bands of N, O and F, is left out, so its count can be short.", "Energies are from the valence-band top, and states are counted down to −12 eV, or −17 for Hg 5d. A shell may have gaps between its marks, so its centre is a mean and needn't be a level. Weight in a distant band can pull a mark far out, and the centre too.", "The shares of the highest filled and the lowest empty state are means over any states that are degenerate with them. Those within 0.3 eV can differ, since a flatter band nearby can outweigh that state.", "These states are calculated without spin–orbit coupling, which would split Hg 5d.", "The remaining notes are on the crystal's structure and ground state.", "In a crystal of molecules, the gap in r²SCAN+rVV10 was typically 35 to 45% narrower than by G₀W₀ in our tests."], "caution": "Some of these results are doubtful; see the notes after them.", "structure": {"cell": {"a": 4.144, "b": 10.736, "c": 6.094, "beta": 108.64}, "sites": [["Hg", "4e", 0.1505, 0.0844, 0.1447], ["N", "4e", 0.3143, 0.711, -0.0022], ["O", "4e", 0.2302, 0.6064, 0.0411], ["O", "4e", 0.3845, 0.2434, 0.3884]], "relaxed_in": "r²SCAN+rVV10", "starting_structure": "a calculated one from the Materials Project"}, "values": {"filled_shells": {"Hg 5d": {"electrons_per_atom": 9.9, "centre_eV": -5.34, "lower_mark_eV": -6.7, "upper_mark_eV": -4.5}, "N 2p": {"electrons_per_atom": 2.5, "centre_eV": -6.44, "lower_mark_eV": -8.1, "upper_mark_eV": -1.2}, "O 2p": {"electrons_per_atom": 4.5, "centre_eV": -4.55, "lower_mark_eV": -9.1, "upper_mark_eV": -1.0}}, "shares_within_0.3_eV_of_the_valence_band_top_percent": {"O 2p": 49, "N 2p": 16, "Hg 5d": 1, "the rest": 34}, "shares_within_0.3_eV_of_the_conduction_band_bottom_percent": {"O 2p": 41, "N 2p": 39, "Hg 5d": 2, "the rest": 18}, "shares_of_the_highest_filled_state_percent": {"O 2p": 46, "N 2p": 13, "Hg 5d": 1, "the rest": 40}, "shares_of_the_lowest_empty_state_percent": {"O 2p": 40, "N 2p": 33, "Hg 5d": 3, "the rest": 24}}, "ground_state": {"method": "r²SCAN+rVV10", "program": "our DFT code", "energy_above_hull_meV_per_atom": 147, "magnetic_order": "none"}, "notes_on_the_results": {"notes": ["The rest of the states lies in shells that aren't named, such as most elements' outer s, or in no orbital, as between the atoms. At the highest filled state it is so large that the named shells are a poor description. Most metals' empty p shells aren't projected on, so their neighbours' counts and shares take in part of that weight."]}, "run_times": {"this_property": ["Our DFT code, r²SCAN+rVV10 single point with density of states (16 atoms, 105 k-points, 840-point k-mesh for the density of states): 62 s on 16 vCPUs (Intel Xeon)."]}}